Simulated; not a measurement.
{"formula": "CaNi2Ga", "space_group": "R-3m", "property": "plasma frequency and Fermi velocity", "method": {"name": "r²SCAN", "program": "The DFT code and BoltzTraP2 26.3.1", "known_error": "In our tests on 28 metals, its plasma frequencies missed the measured ones by 13% in the median and were mostly too high, most of all in the magnets Fe and FeSn, at 1.7 and 2.6 times the measured."}, "notes": ["BoltzTraP2 interpolated the bands from 2236 irreducible k-points. The sums over the Fermi surface are at 300 K, without spin–orbit coupling. The plasma frequency is Drude's, unscreened. All electrons are taken to have one mean free path λ, which isn't calculated. Correlations that make electrons heavier are left out."], "caution": "The crystal's structure or ground state is in some doubt; see the notes after the results.", "structure": {"cell": {"a": 4.1, "c": 14.702}, "sites": [["Ca", "3a", 0, 0, 0], ["Ni", "6c", 0, 0, 0.1875], ["Ga", "3b", 0, 0, 0.5]], "relaxed_in": "r²SCAN", "starting_structure": "a calculated one from the Alexandria database"}, "values": {"plasma_frequency_eV": 5.2, "rms_fermi_velocity_1e5_m_per_s": 5.38, "resistivity_times_mean_free_path_1e-16_ohm_m2": 10.3, "lowest_plasma_frequency_eV": 2.63, "highest_plasma_frequency_eV": 6.09, "resistivity_times_mean_free_path_along_best_axis_1e-16_ohm_m2": 7.64, "resistivity_times_mean_free_path_along_worst_axis_1e-16_ohm_m2": 34.4}, "ground_state": {"method": "r²SCAN", "program": "dft", "energy_above_hull_meV_per_atom": 8, "magnetic_order": "none"}, "notes_on_the_results": {"notes": ["The plasma frequency is 6.09 eV in the ab plane and 2.63 along c, with a root mean square of 5.20. On their own k-mesh, these sums have 0.64 states per eV and atom at the Fermi level.", "The resistivity times λ is 7.64 × 10⁻¹⁶ Ω m² in the ab plane and 34.4 along c, with a harmonic mean of 10.3.", "The remaining notes are on the crystal's structure and ground state.", "Another structure of this formula, one built by analogy with a form of CaNi₂Cu, in space group R-3m too but with its atoms arranged differently, lies 8 meV per atom below the crystal."]}, "run_times": {"this_property": ["r²SCAN single point with band energies, 5 runs (4 atoms, 675 k-points): from 9 s (bands at 146 k-points) to 13 s (bands at 320 k-points) on 4 vCPUs (AMD EPYC), summing to 57 s.", "r²SCAN single point with band energies, 2 runs (4 atoms, 675 k-points): 7 s (bands at 819 k-points) and 13 s (bands at 2,236 k-points) on 16 vCPUs (AMD EPYC).", "BoltzTraP2, band interpolation and Boltzmann transport, 4 runs (4 atoms, 3 bands): from 7 s (146 irreducible k-points) to 33 s (2,236 irreducible k-points) on 4 vCPUs (AMD EPYC), summing to 58 s.", "Together these used 13 vCPU-minutes."]}}